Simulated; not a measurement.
{"formula": "Lu2Mo4O15", "space_group": "P2_1/c", "property": "electronic permittivity and Born charges", "method": {"name": "HSE06 perturbation theory, with the ions held, on the structure from r²SCAN", "program": "dft", "known_error": "In our tests of HSE06 on 19 crystals without moments, the electronic permittivity was typically 2% from the measured one, and at worst 35% too low."}, "notes": ["The indices and the reflectance, at normal incidence, hold well below the gap and above the vibrations, and the polarisability is by Clausius and Mossotti's relation. A single permittivity is a mean over directions, and the single index and the reflectance follow from the mean electronic permittivity. The principal indices are listed lowest first, and the birefringence is their spread.", "Tensors have x along a and y in the plane of a and b, and a Born tensor is that of the atom at its site's listed position, with a row for each direction of the field. An element's sites are numbered in the structure's order.", "The structure's stability wasn't tested in HSE06.", "The remaining notes are on the crystal's structure and ground state.", "In a wide-gap oxide of Ti, V, Nb, Ta, Mo or W, the gap in r²SCAN is typically 0 to 15% below the measured edge of absorption, by our tests."], "values": {"electronic_permittivity": 3.35, "refractive_index": 1.83, "principal_refractive_indices": [1.803, 1.839, 1.852], "birefringence": 0.049, "reflectance_below_the_gap": 0.086, "electronic_polarisability_Å3_per_formula_unit": 33.9, "electronic_permittivity_tensor": [[3.31, 0, -0.07], [0, 3.43, 0], [-0.07, 0, 3.32]], "born_charges_e": [{"site": "Lu", "mean": 4.86, "tensor": [[4.64, -0.36, 0.04], [0.21, 5.34, -0.31], [-0.98, -0.18, 4.6]]}, {"site": "Mo1", "mean": 4.81, "tensor": [[5.44, 0.44, -0.31], [-0.41, 4.48, 0.34], [0.69, 0.89, 4.5]]}, {"site": "Mo2", "mean": 4.21, "tensor": [[3.68, -0.23, -0.15], [0.08, 4.48, -0.42], [-0.1, 0.09, 4.48]]}, {"site": "O1", "mean": -2.36, "tensor": [[-1.07, -0.27, -0.64], [-0.34, -1.81, -2.29], [-1.03, -2.21, -4.2]]}, {"site": "O2", "mean": -1.74, "tensor": [[-2.41, -0.73, 0.97], [-0.6, -1.08, 0.68], [0.85, 0.62, -1.74]]}, {"site": "O3", "mean": -1.79, "tensor": [[-1.06, 0.66, -0.25], [0.26, -3.55, 0.21], [-0.17, 0.64, -0.75]]}, {"site": "O4", "mean": -2.01, "tensor": [[-2.01, -0.6, -0.57], [-0.88, -2.15, -1.44], [-0.58, -1.16, -1.86]]}, {"site": "O5", "mean": -1.84, "tensor": [[-1.46, -0.67, 0.72], [-0.94, -2.05, 1.34], [1.08, 1.27, -2.0]]}, {"site": "O6", "mean": -1.78, "tensor": [[-3.37, 0.62, -0.42], [0.68, -0.95, 0.15], [-0.58, 0.13, -1.01]]}, {"site": "O7", "mean": -1.74, "tensor": [[-1.29, -0.43, -0.59], [-0.68, -1.68, -1.0], [-0.92, -1.0, -2.26]]}, {"site": "O8", "mean": -1.81, "tensor": [[-1.61, -0.79, 0.9], [-1.04, -1.93, 1.04], [1.23, 1.24, -1.87]]}]}, "structure": {"cell": {"a": 6.743, "b": 9.487, "c": 10.467, "beta": 105}, "sites": [["Lu", "4e", 0.2894, 0.0225, 0.7249], ["Mo", "4e", 0.1196, 0.0969, 0.1568], ["Mo", "4e", 0.4211, 0.7432, 0.9902], ["O", "2a", 0, 0, 0], ["O", "4e", 0.0493, 0.0295, 0.2944], ["O", "4e", 0.1125, 0.2198, 0.6472], ["O", "4e", 0.256, 0.6353, 0.3825], ["O", "4e", 0.2808, 0.6524, 0.0845], ["O", "4e", 0.3793, 0.0559, 0.1835], ["O", "4e", 0.3779, 0.1657, 0.8993], ["O", "4e", 0.475, 0.1242, 0.603]], "relaxed_in": "r²SCAN", "starting_structure": "a calculated one from the Materials Project"}, "ground_state": {"method": "r²SCAN", "program": "dft", "energy_above_hull_meV_per_atom": 0, "magnetic_order": "none"}, "run_times": {"this_property": ["HSE06 single point (42 atoms, 4 k-points): 27 s on 16 vCPUs (AMD EPYC).", "HSE06 DFPT permittivity and Born charges with their ground state (42 atoms, 4 k-points, further k-points of its own for the field's response): 3.8 min on 16 vCPUs (AMD EPYC).", "Together these used 67 vCPU-minutes."]}}